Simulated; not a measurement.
{"formula": "RbLuGeSe3", "space_group": "P2_1/m", "property": "effective masses", "method": {"name": "r²SCAN+rVV10 without spin–orbit coupling or phonons, as the bare bands' conductivity masses, averaged over each edge's carriers at 300 K", "program": "The DFT code and BoltzTraP2 26.3.1", "known_error": "In our tests against HSE06 with spin–orbit coupling, r²SCAN's mean masses were 8% off for the electrons of 12 semiconductors and 13% off for the holes of nine, which were mostly too light."}, "notes": ["A carrier's mass is the harmonic mean over directions.", "The distance to the next band is the least at one k-point, among the states within 0.1 eV of the edge.", "Values are capped at 50 mₑ. A heavier mass is only rough, and the interpolation's noise can make it far too light.", "Coordinates of k are in the reciprocal axes of the conventional cell.", "The remaining notes are on the crystal's structure and ground state.", "The gap in r²SCAN+rVV10 is typically 20 to 30% too narrow, by our tests."], "caution": "Some of these results are doubtful; see the notes after them.", "structure": {"cell": {"a": 8.697, "b": 3.968, "c": 10.98, "beta": 110.93}, "sites": [["Rb", "2e", 0.2295, 0.25, 0.2765], ["Lu", "2e", 0.6313, 0.25, 0.1558], ["Ge", "2e", 0.1269, 0.25, 0.5569], ["Se", "2e", 0.121, 0.25, 0.7777], ["Se", "2e", 0.6062, 0.25, 0.898], ["Se", "2e", 0.6677, 0.25, 0.4228]], "relaxed_in": "r²SCAN+rVV10", "starting_structure": "a calculated one from the Open Quantum Materials Database"}, "values": {"electron_mass_mₑ": 0.41, "electron_masses_by_direction_mₑ": {"along b": 0.15, "at 4° from a": 1.7, "at 4° from the normal to the ab plane": 14}, "electron_density_of_states_mass_mₑ": 1.4, "effective_density_of_conduction_states_at_300_K_per_cm3": 4.3e+19, "conduction_bottom_at": "Γ", "distance_to_the_next_conduction_band_eV": 0.84, "hole_mass_mₑ": 0.91, "hole_masses_by_direction_mₑ": {"along b": 0.44, "along [101]": 1.0, "at 14° from [10−1]": "over 50"}, "hole_density_of_states_mass_mₑ": 3.4, "effective_density_of_valence_states_at_300_K_per_cm3": 1.6e+20, "valence_top_at": "near k = (0.32, 0.09, −0.33)", "distance_to_the_next_valence_band_eV": 0.41}, "ground_state": {"method": "r²SCAN+rVV10", "program": "dft", "energy_above_hull_meV_per_atom": 5, "magnetic_order": "none"}, "notes_on_the_results": {"notes": ["Holes, whose edge lies at a point near k = (0.32, 0.09, −0.33): 0.44 mₑ along b, 1.00 along [101] and 68 at 14° from [10−1], with a harmonic mean of 0.91. Their density-of-states mass, with all bands and valleys, is 3.37 mₑ. At the edge's own wavevector, the next band lies 0.80 eV lower. Among the states within 0.1 eV of the edge, that vertical distance falls to about 0.41 eV.", "With spin–orbit coupling the conduction bottom is at a point near k = (0.05, 0, 0.17), so the electrons' masses may differ from these."]}, "run_times": {"this_property": ["r²SCAN+rVV10 single point with band energies, 6 runs (12 atoms, 30 k-points): from 14 s (bands at 46 k-points) to 1.7 min (bands at 256 k-points) on 16 vCPUs (Intel Xeon), summing to 4.7 min.", "r²SCAN+rVV10 single point with band energies (12 atoms, 30 k-points, bands at 2 k-points): 20 s on 4 vCPUs (Intel Xeon).", "BoltzTraP2, band interpolation and Boltzmann transport (12 atoms, 3 bands, 697 irreducible k-points): 22 s on 4 vCPUs (AMD EPYC).", "Together these used 77 vCPU-minutes."]}}